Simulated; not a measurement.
{"formula": "Na2LuMoO4(PO4)", "space_group": "Ibca", "property": "band gap under pressure", "method": {"name": "r²SCAN, from cells of slightly less and more volume with the shape and atoms relaxed, at 0 K", "program": "dft", "known_error": "In our tests of r²SCAN on nine mostly stiff crystals without moments, the gap's dE/d ln V was on average 1.0 eV from the measured one and its dE/dP 7 meV per GPa, though a soft crystal's error per GPa can be many times that."}, "notes": ["The remaining notes are on the crystal's structure and ground state.", "In a wide-gap oxide of Ti, V, Nb, Ta, Mo or W, the gap in r²SCAN is typically 0 to 15% below the measured edge of absorption, by our tests."], "caution": "Some of these results are doubtful; see the notes after them.", "values": {"gap_slope_with_pressure_meV_per_GPa": 13.5, "gap_slope_with_log_volume_eV": -0.89, "least_direct_gap_slope_with_log_volume_eV": -0.89, "hydrostatic_bulk_modulus_GPa": 65.6}, "structure": {"cell": {"a": 6.772, "b": 11.962, "c": 17.936}, "sites": [["Na", "16f", 0.0077, 0.0588, 0.1536], ["Lu", "8d", 0.25, 0.3207, 0], ["Mo", "8e", 0, 0.25, 0.3239], ["P", "8d", 0.25, 0.0676, 0], ["O", "16f", 0.0387, 0.1296, 0.7701], ["O", "16f", 0.0728, 0.1482, 0.0069], ["O", "16f", 0.214, 0.2278, 0.3802], ["O", "16f", 0.2402, 0.009, 0.5684]], "relaxed_in": "r²SCAN", "starting_structure": "a calculated one from the Materials Project"}, "ground_state": {"method": "r²SCAN", "program": "dft", "energy_above_hull_meV_per_atom": 19, "band_gap_eV": 4.55, "magnetic_order": "none"}, "notes_on_the_results": {"notes": ["With 2% less and more volume (steps of 0.02 in ln V), and the shape and atoms relaxed, the pressure changes by +1.37 and −1.25 GPa, which is a bulk modulus of 65.6 GPa. Each 1% of volume changes a by 0.31%, b by 0.28% and c by 0.42%.", "The r²SCAN gap changes by +15 meV when squeezed and by −21 meV when stretched, so dE/d ln V is −0.89 eV and dE/dP is 13.5 meV per GPa.", "The gap stays direct, so the least direct gap has nearly the same slope.", "Its elastic constants didn't settle whether the structure is mechanically stable, and these results are for it with its symmetry kept.", "A slope of under 1 eV in the volume is within the method's error, so even its sign is unsure."]}, "run_times": {"this_property": ["r²SCAN relaxation in a fixed cell, 6 runs (52 atoms, 72 k-points): from 35 s (2 steps) to 2.1 min (6 steps) on 16 vCPUs (Intel Xeon), summing to 7.3 min.", "r²SCAN single point with band energies, 3 runs (52 atoms, 16 k-points, bands at 40 k-points): 25 to 34 s each on 16 vCPUs (Intel Xeon), summing to 92 s.", "Together these used 2.4 vCPU-hours."]}}